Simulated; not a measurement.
{"formula": "Mg2InPN4", "space_group": "Pmn2_1", "property": "infrared spectrum", "method": {"name": "r²SCAN, from the harmonic vibrations at Γ and the Born charges", "program": "dft", "known_error": "In our tests of r²SCAN on 200 measured infrared and Raman lines of 41 crystals, half of the frequencies were within 1.6% and nine in ten within 7%, soft ones worst, but no intensity was compared with a measurement."}, "notes": ["By symmetry, the optical modes are 10A2, seen in Raman spectra alone; and 13A1 + 9B1 + 13B2, seen in both Raman and infrared spectra.", "Only a few kinds of bond are examined in naming a mode's motion, so it may also stretch others.", "The lines are at their harmonic, transverse frequencies. Stability away from Γ wasn't calculated. Intensities are areas, averaged over directions and for a mole of the formula as it's written. A relative one has the largest as 100, and is null where symmetry forbids the line. Brackets give the direction of the field that is absorbed. Only the main shares of the kinetic energy are given.", "The remaining notes are on the crystal's structure and ground state.", "The gap in r²SCAN is typically 20 to 30% too narrow, by our tests."], "structure": {"cell": {"a": 6.433, "b": 5.662, "c": 5.23}, "sites": [["Mg", "4b", 0.2472, 0.169, 0], ["In", "2a", 0, 0.3522, 0.4981], ["P", "2a", 0, 0.676, 0.9925], ["N", "2a", 0, 0.3938, 0.0828], ["N", "2a", 0, 0.6898, 0.6775], ["N", "4b", 0.2078, 0.8188, 0.1046]], "relaxed_in": "r²SCAN", "starting_structure": "a calculated one from the Alexandria database"}, "values": {"infrared_active_lines": 35, "strongest_line_cm-1": 815, "its_intensity_km_per_mol": 1596, "total_intensity_km_per_mol": 7945, "highest_polar_longitudinal_frequency_cm-1": 980, "lines": [{"frequency_cm-1": 112, "symmetry": "A2", "relative_intensity": null, "raman_active": true, "kinetic_energy": "In 84%"}, {"frequency_cm-1": 126, "symmetry": "A1 (∥ c)", "relative_intensity": 0, "raman_active": true, "kinetic_energy": "In 87%"}, {"frequency_cm-1": 140, "symmetry": "B2 (∥ b)", "relative_intensity": 0, "raman_active": true, "kinetic_energy": "In 93%"}, {"frequency_cm-1": 180, "symmetry": "A2", "relative_intensity": null, "raman_active": true, "kinetic_energy": "Mg 67%, N 33%"}, {"frequency_cm-1": 185, "symmetry": "B1 (∥ a)", "relative_intensity": 2, "raman_active": true, "kinetic_energy": "In 43%, Mg 35%, N 21%"}, {"frequency_cm-1": 212, "symmetry": "A1 (∥ c)", "relative_intensity": 4, "raman_active": true, "kinetic_energy": "In 50%, Mg 25%, N 17%"}, {"frequency_cm-1": 220, "symmetry": "B2 (∥ b)", "relative_intensity": 1, "raman_active": true, "kinetic_energy": "In 47%, N 19%, Mg 17%"}, {"frequency_cm-1": 253, "symmetry": "A1 (∥ c)", "relative_intensity": 0, "raman_active": true, "kinetic_energy": "Mg 33%, P 31%, N 30%"}, {"frequency_cm-1": 261, "symmetry": "A2", "relative_intensity": null, "raman_active": true, "kinetic_energy": "Mg 84%"}, {"frequency_cm-1": 282, "symmetry": "B2 (∥ b)", "relative_intensity": 0, "raman_active": true, "kinetic_energy": "Mg 41%, P 29%, N 28%"}, {"frequency_cm-1": 291, "symmetry": "B1 (∥ a)", "relative_intensity": 0, "raman_active": true, "kinetic_energy": "Mg 85%"}, {"frequency_cm-1": 322, "symmetry": "A2", "relative_intensity": null, "raman_active": true, "kinetic_energy": "Mg 67%, N 21%"}, {"frequency_cm-1": 330, "symmetry": "B1 (∥ a)", "relative_intensity": 1, "raman_active": true, "kinetic_energy": "Mg 94%"}, {"frequency_cm-1": 358, "symmetry": "A1 (∥ c)", "relative_intensity": 7, "raman_active": true, "kinetic_energy": "Mg 73%"}, {"frequency_cm-1": 364, "symmetry": "A2", "relative_intensity": null, "raman_active": true, "kinetic_energy": "P 35%, N 29%, Mg 29%"}, {"frequency_cm-1": 369, "symmetry": "B2 (∥ b)", "relative_intensity": 0, "raman_active": true, "kinetic_energy": "Mg 72%, N 23%"}, {"frequency_cm-1": 385, "symmetry": "B1 (∥ a)", "relative_intensity": 28, "raman_active": true, "kinetic_energy": "N 39%, P 29%, Mg 24%"}, {"frequency_cm-1": 402, "symmetry": "A1 (∥ c)", "relative_intensity": 37, "raman_active": true, "kinetic_energy": "Mg 57%, N 26%", "motion": "stretches Mg–N"}, {"frequency_cm-1": 415, "symmetry": "B2 (∥ b)", "relative_intensity": 17, "raman_active": true, "kinetic_energy": "Mg 47%, N 33%, P 18%", "motion": "stretches Mg–N"}, {"frequency_cm-1": 424, "symmetry": "A1 (∥ c)", "relative_intensity": 1, "raman_active": true, "kinetic_energy": "Mg 52%, N 24%, P 23%"}, {"frequency_cm-1": 444, "symmetry": "B2 (∥ b)", "relative_intensity": 8, "raman_active": true, "kinetic_energy": "Mg 58%, N 26%"}, {"frequency_cm-1": 448, "symmetry": "A2", "relative_intensity": null, "raman_active": true, "kinetic_energy": "N 91%", "motion": "turns PN₄ groups"}, {"frequency_cm-1": 471, "symmetry": "B2 (∥ b)", "relative_intensity": 14, "raman_active": true, "kinetic_energy": "N 63%, Mg 34%", "motion": "stretches Mg–N"}, {"frequency_cm-1": 472, "symmetry": "B1 (∥ a)", "relative_intensity": 0, "raman_active": true, "kinetic_energy": "N 96%", "motion": "turns PN₄ groups"}, {"frequency_cm-1": 482, "symmetry": "A2", "relative_intensity": null, "raman_active": true, "kinetic_energy": "N 68%, Mg 31%", "motion": "turns PN₄ groups"}, {"frequency_cm-1": 486, "symmetry": "A1 (∥ c)", "relative_intensity": 0, "raman_active": true, "kinetic_energy": "N 73%, Mg 26%", "motion": "turns PN₄ groups"}, {"frequency_cm-1": 487, "symmetry": "B1 (∥ a)", "relative_intensity": 3, "raman_active": true, "kinetic_energy": "N 77%, Mg 20%", "motion": "turns PN₄ groups"}, {"frequency_cm-1": 567, "symmetry": "A2", "relative_intensity": null, "raman_active": true, "kinetic_energy": "N 86%", "motion": "bends PN₄ groups"}, {"frequency_cm-1": 567, "symmetry": "A1 (∥ c)", "relative_intensity": 0, "raman_active": true, "kinetic_energy": "N 95%", "motion": "bends PN₄ groups"}, {"frequency_cm-1": 590, "symmetry": "B2 (∥ b)", "relative_intensity": 15, "raman_active": true, "kinetic_energy": "N 91%", "motion": "bends PN₄ groups"}, {"frequency_cm-1": 592, "symmetry": "B1 (∥ a)", "relative_intensity": 4, "raman_active": true, "kinetic_energy": "N 83%", "motion": "bends PN₄ groups"}, {"frequency_cm-1": 610, "symmetry": "A1 (∥ c)", "relative_intensity": 42, "raman_active": true, "kinetic_energy": "N 67%, P 30%", "motion": "bends PN₄ groups"}, {"frequency_cm-1": 627, "symmetry": "B1 (∥ a)", "relative_intensity": 44, "raman_active": true, "kinetic_energy": "N 73%, P 19%", "motion": "bends PN₄ groups"}, {"frequency_cm-1": 627, "symmetry": "B2 (∥ b)", "relative_intensity": 2, "raman_active": true, "kinetic_energy": "N 76%, P 23%", "motion": "bends PN₄ groups"}, {"frequency_cm-1": 642, "symmetry": "B2 (∥ b)", "relative_intensity": 20, "raman_active": true, "kinetic_energy": "N 83%", "motion": "bends PN₄ groups"}, {"frequency_cm-1": 661, "symmetry": "A1 (∥ c)", "relative_intensity": 2, "raman_active": true, "kinetic_energy": "N 83%", "motion": "bends PN₄ groups"}, {"frequency_cm-1": 669, "symmetry": "A2", "relative_intensity": null, "raman_active": true, "kinetic_energy": "N 84%", "motion": "bends PN₄ groups"}, {"frequency_cm-1": 815, "symmetry": "B1 (∥ a)", "relative_intensity": 100, "raman_active": true, "kinetic_energy": "N 71%, P 29%", "motion": "stretches P–N antisymmetrically"}, {"frequency_cm-1": 834, "symmetry": "A1 (∥ c)", "relative_intensity": 3, "raman_active": true, "kinetic_energy": "N 73%, P 27%", "motion": "stretches P–N antisymmetrically"}, {"frequency_cm-1": 845, "symmetry": "A2", "relative_intensity": null, "raman_active": true, "kinetic_energy": "N 66%, P 34%", "motion": "stretches P–N antisymmetrically"}, {"frequency_cm-1": 862, "symmetry": "A1 (∥ c)", "relative_intensity": 26, "raman_active": true, "kinetic_energy": "N 86%", "motion": "stretches P–N"}, {"frequency_cm-1": 865, "symmetry": "B2 (∥ b)", "relative_intensity": 30, "raman_active": true, "kinetic_energy": "N 77%, P 22%", "motion": "stretches P–N antisymmetrically"}, {"frequency_cm-1": 888, "symmetry": "A1 (∥ c)", "relative_intensity": 50, "raman_active": true, "kinetic_energy": "N 84%, P 16%", "motion": "stretches P–N"}, {"frequency_cm-1": 890, "symmetry": "B2 (∥ b)", "relative_intensity": 21, "raman_active": true, "kinetic_energy": "N 87%", "motion": "stretches P–N"}, {"frequency_cm-1": 908, "symmetry": "B2 (∥ b)", "relative_intensity": 12, "raman_active": true, "kinetic_energy": "N 70%, P 30%", "motion": "stretches P–N antisymmetrically"}]}, "ground_state": {"method": "r²SCAN", "program": "dft", "energy_above_hull_meV_per_atom": 8, "magnetic_order": "none"}, "notes_on_the_results": {"notes": ["The Born charges, as means over directions and each element's atoms, are 1.95 for Mg, 2.89 for In, 3.31 for P and −2.53 for N. A line's dipole needn't follow from the mean Born charges, since their principal values run from 2.64 to 3.90 for P and from −3.57 to −1.94 for N."]}, "run_times": {"this_property": ["r²SCAN DFPT Γ-point phonons, permittivity and Born charges with their ground state (16 atoms, 96 k-points, further k-points of its own for the field's response): 52 s on 16 vCPUs (AMD EPYC)."]}}